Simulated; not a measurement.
{"formula": "MgBeSe2", "space_group": "I-42d", "property": "point defect", "of": {"defect": "Be on Mg's site"}, "method": {"name": "r²SCAN supercell at one k-point, searched from several starting structures in PBEsol, corrected for its size, and set against HSE06's band edges", "program": "VASP 6.6.1, with our DFT code for the band edges and the permittivity, and pydefect 0.10.1 for the correction", "known_error": "This sort of defect wasn't checked systematically, but donors' levels deeper than 0.1 eV were 0.4 eV from measured ones on average, and anion vacancies' 0.6 eV, and localised holes were up to 0.8 eV too deep; formation energies were 0.5 eV off for Schottky and Frenkel pairs, nearly all in halides, and a like calculation of neutral oxygen vacancies was 0.8 eV off."}, "notes": ["Charges from +2 to −2 were calculated, in a supercell of 48 atoms whose images lie 10.4 Å apart. There, at one mean-value k-point, away from Γ, VASP relaxed 17 defect structures with PBEsol, and then, with r²SCAN, the best at each charge that the defect held. A relaxation stops, often at its first step in the second functional, once it is predicted to gain under 4 meV more in the first or 8 meV in the second, and that gain is counted. One that runs out of steps may have up to 50 meV left. The size correction (after Kumagai and Oba) uses a static permittivity of 7.5 to 7.7 by axis.", "The remaining notes are on the crystal's structure and ground state.", "The gap in r²SCAN is typically 20 to 30% too narrow, by our tests."], "caution": "Some of these results are doubtful; see the notes after them.", "values": {"host_band_gap_eV": 3.65, "stable_charges": [1, 0], "transition_levels": [{"charges": "+1/0", "above_valence_band_eV": 0.05, "below_conduction_band_eV": 3.6, "kind": "hole localised at the defect"}], "formation_energy_with_fermi_level_at_valence_band_top_eV": {"+2": 0.97, "+1": 0.25, "0": 0.3, "-2": 7.79}, "formation_energy_with_fermi_level_in_mid_gap_eV": 0.3, "growth_for_these_energies": {"favours_the_defect": "most", "chemical_potentials_from_elements_at_0_K_eV": {"Be": -1.88, "Mg": -2.95}, "in_equilibrium_with": ["the phases into which the crystal would decompose, in its place", "solid BeSe from the Materials Project", "solid MgSe from the Materials Project"]}, "unpaired_electrons": {"+1": 1, "0": 0}}, "structure": {"cell": {"a": 5.644, "c": 10.715}, "sites": [["Mg", "4a", 0, 0, 0], ["Be", "4b", 0, 0, 0.5], ["Se", "8d", 0.2962, 0.25, 0.125]], "relaxed_in": "r²SCAN", "starting_structure": "a calculated one from the Alexandria database"}, "ground_state": {"method": "r²SCAN", "program": "our DFT code", "energy_above_hull_meV_per_atom": 44, "magnetic_order": "none"}, "notes_on_the_results": {"notes": ["Aligned by the mean electrostatic potential, HSE06's valence-band top lies 0.34 eV below r²SCAN's, and its conduction-band bottom 0.06 eV above r²SCAN's, whose gap is 3.26 eV with the supercell's settings. Unless it is said below, a deep level stays put while those edges move, so its depth changes by that edge's shift.", "At the level (+1/0) the hole is localised on a single Se (one with 3 Be and 1 Mg neighbours). Its energy is taken from the orbital that it empties, in the distorted cell with that orbital filled, since r²SCAN would spread it out, and moves with the valence-band top from r²SCAN to HSE06. No negative state was found to be stable in the gap (though the crossing (0/−2) lies only 0.10 eV inside the conduction band).", "At a charge of 0, it has 4 Se at 2.33 Å, where Mg had 4 Se at 2.57 Å. At a charge of +1 the defect has the localised hole. 62% of its orbital is on one Se, with 14% on another Se nearby. The first Se's 3 bonds to Be, of 2.32 Å, change by between −0.04 and +1.02 Å, and its bond to Mg, of 2.58 Å, lengthens by 0.04 Å. The Se moves 0.52 Å relative to those neighbours.", "At a charge of −2 it or the atoms near it can rearrange, but the best such structure that was found misses being stable by 0.19 eV where it comes nearest: it has 2 Be at 2.21 Å, 3 Se at 2.22 to 2.31 Å and 1 Mg at 2.91 Å, where Mg had 4 Se at 2.57 Å (of which 1 Se is now 3.57 Å away), and lies 1.0 Å off the site, and 2 Be atoms have moved 1.1 Å towards the defect's site.", "These energies put the crystal 44 meV per atom above its competing phases of other formulas, so it is taken as level with them, which narrows the chemical potentials' range or fixes them.", "These further numbers aren't settled. The distortion that traps the hole costs 1.09 eV, so that its light would peak at 2.51 eV.", "The level (+1/0) lies so near the valence-band top that the charge +1 may not be stable. An electron that might trap itself beside it wasn't sought. Only the nearest neighbours are listed, so longer bonds may be left out. HSE06 often makes so wide a gap too narrow, by a few tenths of an eV or, in the widest, by over 2 eV, so levels may lie further from one edge or both than is given, and one just inside the true gap may be missed. The edges' error also passes into the formation energies of charged states, and of those with a shallow or localised carrier."]}, "run_times": {"this_property": ["Our DFT code, r²SCAN single point (8 atoms, 75 k-points): 3 s on 4 vCPUs (Intel Xeon 6975P-C).", "Our DFT code, HSE06 single point with band energies (8 atoms, 32 k-points, bands at 1 k-point): 23 s on 16 vCPUs (AMD EPYC).", "Our DFT code, r²SCAN single point with band energies (8 atoms, 5×5×5 k-mesh, bands at 4 k-points): 10 s on 4 vCPUs (AMD EPYC).", "Our DFT code, r²SCAN DFPT Γ-point phonons, permittivity and Born charges with their ground state (8 atoms, 75 k-points, further k-points of its own for the field's response): 20 s on 16 vCPUs (AMD EPYC).", "pydefect, finite-size charge corrections, 19 runs: 2 to 5 s each on 4 vCPUs (AMD EPYC), summing to 55 s.", "Its runs, timed or not, include those on the perfect crystal, and any on an element, but not those behind its hull of competing phases."]}}